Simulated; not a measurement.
{"formula": "NaTlCa2Cl6", "space_group": "R3", "property": "Bader charges", "method": {"name": "r²SCAN+rVV10, with Bader's analysis of the density", "program": "our DFT code", "known_error": "In our tests on over 100 crystals, our DFT code's and VASP's mean charges of an element differed by 0.01 e in the median, and by about 0.3 e at most, in perchlorates, where our DFT code's match a calculation with all the electrons."}, "notes": ["A Bader charge is not an oxidation state: in a salt it's usually smaller, and in an alloy it also counts how the atoms share the space.", "Our own script averages the atoms' charges, and gives any maximum of the density on a bond between two like atoms of a non-metal or metalloid to those atoms.", "The values leave out spin–orbit coupling.", "The remaining notes are on the crystal's structure and ground state.", "Without spin–orbit coupling, the gap in r²SCAN+rVV10 of a halide of Tl or Pb is typically about 10% too narrow.", "With spin–orbit coupling a gap in r²SCAN+rVV10 is usually too narrow, so it needn't be nearer the real one than the gap without."], "structure": {"cell": {"a": 7.218, "c": 18.503}, "sites": [["Na", "3a", 0, 0, 0], ["Tl", "3a", 0, 0, 0.475], ["Ca", "3a", 0, 0, 0.2053], ["Ca", "3a", 0, 0, 0.6964], ["Cl", "9b", 0.0379, 0.3442, 0.2775], ["Cl", "9b", 0.0927, 0.7437, 0.7755]], "relaxed_in": "r²SCAN+rVV10", "starting_structure": "a calculated one from the Alexandria database"}, "values": {"mean_charges_e": {"Na": 0.89, "Tl": 0.76, "Ca": 1.6, "Cl": -0.81}, "mean_basin_volumes_Å3": {"Na": 9.9, "Tl": 32.6, "Ca": 13.1, "Cl": 34.6}}, "ground_state": {"method": "r²SCAN+rVV10", "program": "our DFT code", "energy_above_hull_meV_per_atom": 33, "magnetic_order": "none"}, "run_times": {"this_property": ["Our DFT code, r²SCAN+rVV10 single point with Bader charges (10 atoms, 5×5×5 k-mesh): 34 s on 4 vCPUs (Intel Xeon)."]}}